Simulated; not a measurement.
{"film": "phosphosilicate glass with one P to eight Si", "gas": "H₂O", "method": "Plane-wave PAW DFT in VASP 6.6.1, at Γ, in fixed periodic cells with one neutral molecule or atom of the gas. The learned potential PET-MAD-S 1.6, with D3, proposed the sites and paths, and chose the optimiser's steps. Any structure here was then relaxed on r²SCAN+rVV10's own forces, with a cutoff of 400 eV and VASP's standard PAW datasets for most non-metals. Those settings also gave the vibrations, and leave multiple bonds such as N₂'s about 1% too long. Energies are single points at those structures, with more accurate datasets and a cutoff of 600 eV, in r²SCAN+rVV10, rev-vdW-DF2, PBE0-D3(BJ) and r²SCAN. The last lacks long-range dispersion, and any of them may prefer another site or path than the first's. Spin is assumed to be absent. Energies have no zero-point or thermal term, unless they say so.", "cells": "The film is modelled by 5 periodic cells, with no surface, which were chosen from 12 for a low energy and a wide gap. Each was built from chosen groups, with no dangling bond, by Wooten, Winer and Weaire's bond switching on our own rough springs, at a chosen 2.2 g/cm³, so its chemistry is assumed, and a deposited film has more defects. The learned potential PET-MAD-S 1.6 then relaxed each, with or without a brief anneal, and kept whichever of 50 or more local disturbances lowered it, and r²SCAN+rVV10 relaxed it to zero stress. This case tried 5 of them, with their atoms relaxed again in VASP.", "check_against_measurements": "This case has no verdict of its own. r²SCAN+rVV10's medians, with zero-point energy, were compared with measurements by marks that were set beforehand. For He, Ne, H₂, O₂, Ar and N₂ in plain, melt-quenched amorphous SiO₂ they're 0.07 eV from silica glass's heats of solution on average, and five bind too strongly. That passes the mark of 0.1 eV, but is 64% of their mean size, so it shows little more than that they're small. SiO₂ of ordinary density that was built by bond switching does the same.", "known_errors": "These are in r²SCAN+rVV10, with percentages of the values' mean size. A case's cells scatter by 0.12 eV (33%) on average, as a standard deviation, so a median of five is itself rough. In cells of 22 films, nearly all of light elements, eight k-points, relaxing at the final settings, or single points in a second code (our DFT code) each moved the value by at most 0.006 eV (under 2%) on average, as did eight copies of the cell with one molecule, in the learned potential. A harder search from another seed found a site more than 0.05 eV lower in 1 of 30 cells, by 0.38 eV (57% of that one).", "film_alone": {"atoms_in_a_cell": {"Si": 32, "P": 4, "O": 74}, "density_g_per_cm3": 2.31, "median_gap_at_Γ_eV": {"r²SCAN+rVV10": 5.77, "rev-vdW-DF2": 5.05, "PBE0-D3(BJ)": 7.79, "r²SCAN": 5.9}}, "definitions": "A cell's energy of solution is that of moving one molecule or atom from the vacuum to the lowest site found in that cell, and is negative where it binds. The gas has to stay whole, with no new covalent bond, though it may bind to a metal's ion, and H₂O, NH₃, HF and H₂ to any cation. The potential relaxed it from dozens of starts in each cell, and r²SCAN+rVV10 from the lowest few of those. A real film also has rare sites that cells so small lack, which could hold the first of a gas more tightly. The gas's vibrations are harmonic, with the film held. One whose force constant is negative or under 0.05 eV/Å² is listed as soft, and is raised to that wherever it's used. The film's strain energy is that of its atoms as they stand, with the gas taken away, minus the relaxed film's. Two of the film's atoms count as bonded up to 0.33 Å beyond their covalent radii's sum, but not a metal to a metal, Si or Ge, nor two cations that only share an edge. A bond is listed as broken or made only if their distance also changes by more than 0.5 Å.", "cells_with_a_value": 5, "free_gas_in_r²SCAN+rVV10": {"bonds_Å": [0.964, 0.965], "wavenumbers_per_cm": [1610, 3790, 3910]}, "median_energy_of_solution_eV": {"r²SCAN+rVV10": -0.62, "rev-vdW-DF2": -0.5, "PBE0-D3(BJ)": -0.52, "r²SCAN": -0.4}, "methods_with_dispersion_agree": {"on_the_sign": true, "spread_eV": 0.12, "as_a_percent_of_r²SCAN+rVV10's": 19}, "r²SCAN+rVV10's_median_with_the_gas's_zero-point_energy_eV": -0.49, "by_cell": {"cell 1": {"energy_above_the_free_gas_eV": {"r²SCAN+rVV10": -0.6, "rev-vdW-DF2": -0.52, "PBE0-D3(BJ)": -0.46, "r²SCAN": -0.38}, "r²SCAN+rVV10": {"zero-point_energy_above_the_free_gas's_eV": 0.15, "gas's_wavenumbers_per_cm": [260, 300, 320, 590, 830, 970, 1600, 3230, 3550], "gas's_bonds_Å": [0.98, 0.995], "nearest_contacts_Å": "H···O 1.70, H···O 2.00, O···Si 2.03, H···O 2.40, O···O 2.41, O···O 2.53", "gas's_Bader_charge": 0.0, "from_its_centre_to_the_untouched_film's_nearest_atom_Å": 2.16, "film's_largest_move_Å": "O 0.36", "film's_strain_energy_eV": 0.93, "film's_bonds_changed": "none", "gas's_atoms_from_its_centre_Å": "O -0.01 0.01 -0.06; H 0.73 -0.51 0.35; H -0.59 0.37 0.64", "film's_atoms_within_4_Å_of_that_centre": "Si -0.93 -1.34 -1.27; O 0.49 -1.18 -2.10; O -1.26 -2.17 0.17; O 1.56 -1.91 0.87; O -2.04 -0.21 -1.64; O -1.99 -0.39 1.85; P -1.65 -1.78 1.62; O -2.46 1.76 0.10; O 0.95 2.86 -0.37; O 0.69 1.40 -2.61; Si 0.85 -0.09 -3.23; O -0.37 -2.19 2.51; Si -3.01 1.00 -1.21; Si 1.59 2.46 -1.80; P 1.10 -2.59 2.07; O -1.48 -2.64 -2.20; O -1.64 2.29 2.50; O 3.07 1.87 -1.56"}}, "cell 2": {"energy_above_the_free_gas_eV": {"r²SCAN+rVV10": -0.68, "rev-vdW-DF2": -0.53, "PBE0-D3(BJ)": -0.58, "r²SCAN": -0.48}, "r²SCAN+rVV10": {"zero-point_energy_above_the_free_gas's_eV": 0.1, "gas's_wavenumbers_per_cm": [80, 150, 260, 270, 470, 630, 1630, 3530, 3840], "gas's_bonds_Å": [0.965, 0.979], "nearest_contacts_Å": "H···O 1.72, H···O 2.37, H···O 2.49, H···O 2.59, O···O 2.78, O···Si 2.83", "gas's_Bader_charge": -0.01, "from_its_centre_to_the_untouched_film's_nearest_atom_Å": 2.53, "film's_largest_move_Å": "O 0.16", "film's_strain_energy_eV": 0.13, "film's_bonds_changed": "none", "gas's_atoms_from_its_centre_Å": "O 0.02 0.02 -0.06; H -0.68 0.35 0.52; H 0.41 -0.74 0.41", "film's_atoms_within_4_Å_of_that_centre": "O 1.05 -2.07 1.28; O -1.99 1.78 -0.84; O 2.14 0.06 -1.85; Si 0.81 -0.03 -2.77; O 0.16 -1.48 -2.59; O -0.37 1.08 -2.79; O 0.45 2.80 -1.08; Si -0.84 2.32 -1.87; O -0.34 1.93 2.42; O 2.00 0.94 2.40; O -3.24 -0.04 0.56; Si 1.22 2.33 2.33; Si -3.32 0.89 -0.78; O 1.66 3.24 1.10; P 0.81 -3.34 1.96; Si 1.71 3.55 -0.48"}}, "cell 3": {"energy_above_the_free_gas_eV": {"r²SCAN+rVV10": -0.62, "rev-vdW-DF2": -0.5, "PBE0-D3(BJ)": -0.56, "r²SCAN": -0.43}, "r²SCAN+rVV10": {"zero-point_energy_above_the_free_gas's_eV": 0.14, "gas's_wavenumbers_per_cm": [220, 320, 370, 540, 770, 1050, 1570, 2980, 3700], "gas's_bonds_Å": [0.973, 1.006], "nearest_contacts_Å": "H···O 1.63, O···Si 1.98, H···O 2.22, H···O 2.36, H···P 2.39, H···O 2.39", "gas's_Bader_charge": -0.01, "from_its_centre_to_the_untouched_film's_nearest_atom_Å": 1.96, "film's_largest_move_Å": "O 0.63", "film's_strain_energy_eV": 1.3, "film's_bonds_changed": "none", "gas's_atoms_from_its_centre_Å": "O 0.02 -0.06 0.00; H -0.07 0.57 -0.79; H -0.33 0.34 0.82", "film's_atoms_within_4_Å_of_that_centre": "Si -0.61 -1.91 -0.25; O -1.41 -1.57 1.16; O -0.86 -1.41 -1.87; O -0.40 1.00 -2.32; O 0.86 -2.51 0.05; P -1.09 -0.21 -2.80; O 2.89 -0.86 0.30; O 0.78 0.62 2.88; O 0.98 2.77 1.35; Si 2.41 -2.29 -0.26; Si 1.73 1.87 2.47; O -1.41 -3.33 -0.63; O -1.92 1.65 2.73; Si -2.88 -1.88 1.74; O 3.10 1.25 1.94; Si 3.78 0.38 0.78; O -2.64 -0.04 -2.92; O 2.64 -2.35 -1.85"}}, "cell 4": {"energy_above_the_free_gas_eV": {"r²SCAN+rVV10": -0.61, "rev-vdW-DF2": -0.44, "PBE0-D3(BJ)": -0.52, "r²SCAN": -0.4}, "r²SCAN+rVV10": {"zero-point_energy_above_the_free_gas's_eV": 0.13, "gas's_wavenumbers_per_cm": [210, 240, 340, 400, 690, 720, 1600, 3420, 3770], "gas's_bonds_Å": [0.969, 0.987], "nearest_contacts_Å": "H···O 2.00, O···Si 2.01, H···O 2.02, O···O 2.41, O···O 2.48, O···O 2.49", "gas's_Bader_charge": 0.02, "from_its_centre_to_the_untouched_film's_nearest_atom_Å": 2.3, "film's_largest_move_Å": "O 0.42", "film's_strain_energy_eV": 1.02, "film's_bonds_changed": "none", "gas's_atoms_from_its_centre_Å": "O 0.00 -0.02 0.06; H 0.75 0.07 -0.58; H -0.79 0.31 -0.38", "film's_atoms_within_4_Å_of_that_centre": "Si 0.40 0.68 1.90; O 1.63 -0.40 1.79; O 0.01 2.18 1.21; O -0.98 -0.01 2.35; O 2.34 1.25 -0.28; O 1.30 -0.12 -2.52; O 0.53 2.58 -1.50; O 1.27 -2.47 -1.66; P 2.00 2.46 -1.02; O -3.11 -0.95 -0.78; Si -2.16 -1.04 2.51; P 1.46 -1.51 -2.90; O -1.87 -2.47 1.82; O 0.89 1.38 3.33; Si 3.17 -0.82 1.83; O 3.52 -1.64 0.47; O -1.96 -1.58 -3.00; O -3.47 -0.41 1.83"}}, "cell 5": {"energy_above_the_free_gas_eV": {"r²SCAN+rVV10": -0.62, "rev-vdW-DF2": -0.48, "PBE0-D3(BJ)": -0.51, "r²SCAN": -0.4}, "r²SCAN+rVV10": {"zero-point_energy_above_the_free_gas's_eV": 0.1, "gas's_wavenumbers_per_cm": [120, 150, 270, 400, 460, 700, 1610, 3450, 3820], "gas's_bonds_Å": [0.966, 0.983], "nearest_contacts_Å": "H···O 1.67, H···O 2.23, H···O 2.67, H···O 2.72, O···O 2.85, H···P 2.86", "gas's_Bader_charge": -0.01, "from_its_centre_to_the_untouched_film's_nearest_atom_Å": 2.42, "film's_largest_move_Å": "O 0.34", "film's_strain_energy_eV": 0.18, "film's_bonds_changed": "none", "gas's_atoms_from_its_centre_Å": "O 0.02 -0.02 0.06; H -0.83 0.36 -0.20; H 0.55 -0.06 -0.77", "film's_atoms_within_4_Å_of_that_centre": "O 1.28 -0.04 -2.27; O -1.86 1.04 1.66; O 0.42 2.27 1.72; Si -0.55 1.33 2.56; O -1.05 -2.78 -0.01; O 0.70 -2.22 1.96; O 1.47 -2.62 -0.55; Si 0.41 -3.04 0.62; O 0.11 0.00 3.13; O -2.80 -1.15 -1.19; Si 1.00 3.25 0.62; Si -2.59 -2.33 -0.08; O 0.05 3.44 -0.68; O 3.54 0.15 0.38; O 2.40 2.63 0.06; O -0.69 2.06 -2.85; P 0.97 -0.73 -3.52; Si 0.39 -1.55 3.37; O -3.19 -1.74 1.29; O 0.14 -2.05 -3.29; Si 3.48 1.71 0.82"}}}, "run_times": ["r²SCAN+rVV10 relaxation and vibrations of the free gas, in VASP (3 atoms): 507 s on 16 vCPUs (Intel Xeon).", "single points in r²SCAN+rVV10, then rev-vdW-DF2, then r²SCAN, then PBE0-D3(BJ), in VASP, 16 runs (3 to 113 atoms): 158 to 1,820 s each on 16 vCPUs (AMD EPYC, Intel Xeon).", "r²SCAN+rVV10 relaxation of the film alone, in VASP, 13 runs (110 atoms): 235 to 1,010 s each on 16 vCPUs (AMD EPYC, Intel Xeon).", "the search for sites and paths with the learned potential PET-MAD-S 1.6, 5 runs (113 atoms): 4,296 to 10,631 s each on 16 vCPUs (AMD EPYC, Intel Xeon).", "r²SCAN+rVV10 relaxation of the gas at a site, in VASP, 20 runs (113 atoms): 172 to 709 s each on 16 vCPUs (AMD EPYC, Intel Xeon).", "r²SCAN+rVV10 search for the saddle at a top, in VASP, 36 runs (113 atoms): 328 to 2,662 s each on 16 vCPUs (AMD EPYC, Intel Xeon).", "r²SCAN+rVV10 relaxations from both sides of the highest top, in VASP, 5 runs (113 atoms): 1,174 to 2,212 s each on 16 vCPUs (AMD EPYC, Intel Xeon).", "single points in r²SCAN+rVV10, in VASP, 10 runs (110 atoms): 240 to 375 s each on 16 vCPUs (AMD EPYC, Intel Xeon).", "r²SCAN+rVV10 vibrations of the gas in the held film, in VASP, 10 runs (113 atoms): 978 to 1,562 s each on 16 vCPUs (AMD EPYC, Intel Xeon)."]}